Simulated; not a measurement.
{"formula": "Sr2YInS5", "space_group": "Cmc2_1", "property": "band gap", "method": {"name": "HSE06, without phonons or spin–orbit coupling, but for the values that name the coupling", "program": "dft", "known_error": "In our tests on 150 semiconductors to which it gave 1 to 4 eV, HSE06 missed the measured gap by 0.3 eV on average, and was up to about 1 eV too narrow in ionic ones."}, "structure": {"cell": {"a": 4.039, "b": 17.176, "c": 12.698}, "sites": [["Sr", "4a", 0, 0.1121, 0], ["Sr", "4a", 0, 0.1388, 0.3823], ["Y", "4a", 0, 0.2134, 0.6734], ["In", "4a", 0, 0.4722, 0.2364], ["S", "4a", 0, 0.052, 0.6291], ["S", "4a", 0, 0.2846, 0.0284], ["S", "4a", 0, 0.3162, 0.3161], ["S", "4a", 0, 0.3691, 0.6879], ["S", "4a", 0, 0.4918, 0.9191]], "relaxed_in": "r²SCAN", "starting_structure": "a calculated one from the Alexandria database"}, "values": {"band_gap_eV": 2.83, "gap_type": "direct", "valence_top_at": "Γ", "conduction_bottom_at": "Γ", "least_direct_gap_eV": 2.83, "band_gap_with_spin_orbit_eV": 2.82}, "ground_state": {"method": "r²SCAN", "program": "dft", "energy_above_hull_meV_per_atom": 14, "band_gap_eV": 2.3, "magnetic_order": "none"}, "notes_on_the_results": {"notes": ["The gap with spin–orbit coupling is HSE06's, less the 0.01 eV that the coupling takes from the gap in r²SCAN on this structure."]}, "run_times": {"this_property": ["HSE06 single point with band energies (18 atoms, 24 k-points, bands at 2 k-points): 45 s on 16 vCPUs (AMD EPYC).", "r²SCAN+SOC single point with band energies (18 atoms, 24 k-points, with a search for the band edges over many further k-points): 2.5 min on 16 vCPUs (AMD EPYC).", "Together these used 51 vCPU-minutes.", "Of these, the runs added for a study of the band edges with spin–orbit coupling (methods run: r²SCAN+SOC) used 39 vCPU-minutes.", "A calculation may also rest on runs that weren't added for it."]}}